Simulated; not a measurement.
{"material": "amorphous Ho₀.₆Hf₀.₄O₁.₇ on GaN", "family": "amorphous insulators on GaN and silicon carbide", "design": {"channel": "GaN", "host": "Ho", "guest": "Hf", "share": 0.4, "nitrogen": 0}, "what": "one periodic stack of amorphous Ho₀.₆Hf₀.₄O₁.₇ and GaN(0001), with two interfaces", "formula": "Ga120Hf16Ho24H18N120O77", "method": "Quenched from the melt with the learned potential PET-MAD, and partly relaxed in r²SCAN (our DFT code) with the channel's inner planes held. The barriers use this stack's line-up, HSE06 edges for the channel, and dielectric-dependent PBE0 edges for the vibrating glass. The channel is two mirrored halves, whose backs are capped with hydrogen and face each other across a gap.", "check_against_measurements": {"summary": "Barriers for holes were compared with 18 photoemission values from three groups, mostly of simple oxides on GaN. A change of insulator within one group's values was 0.63 eV off, against 1.03 eV for predicting no change, but among the metal oxides alone it was hardly better than predicting no change. Barriers for electrons failed the same check (1.6 eV off, no better than no change), and oxynitrides, the interface's own dipole and the other properties are unchecked.", "properties": {"barrier for holes": {"bar": "missed, with an error in a change of 0.63 eV, where 0.5 was allowed and predicting no change gives 1.03", "least_change_taken_as_resolved": "0.65 eV"}}, "failed": {"barrier for electrons": "an error in a change of 1.63 eV, against a bar of 0.50 and 1.60 for predicting no change"}}, "known_limit": "Against 12 measured cases on GaN and SiC, ten of this method's conduction edges were within about 0.8 eV, as often high as low. MgO's was about 3 eV too low, and that of an oxide of Al and Ti 1.5 eV too high. So a change in the barrier for electrons between insulators was no better than predicting none. Where our DFT code holds a lanthanide's 4f shell in the core, it uses pslibrary's PAW files with an added f projector. That projector was set by agreement with VASP, so a repeat in VASP isn't wholly independent.", "caveats": ["The learned potential treated Ho as Y. DFT has Ho with its 4f shell in the core, so the edges leave out any 4f levels.", "By our own rule, a cell is partly crystallised if its cations' strongest Bragg peak is over half a perfect crystal's. Glassy ones have 0.15 to 0.4 of it, and some lie between.", "The hybrid's gaps of these glasses can miss those of real films by about 2 eV either way. Silica's is 9.9 eV against a measured 8.9 (Afanas'ev and Stesmans, 2000), and MgO's barriers on GaN are 2.3 eV for holes and 0.1 for electrons, against a measured 1.2 and 2.8 (Supardan and colleagues, 2019)."], "quench_ps": 13.8, "partly_crystallised": false, "strongest_bragg_peak_of_the_cations": 0.393, "barriers_ev": {"electrons": 1.718, "holes": 1.142}, "r2scan_gap_at_one_k_point_ev": 2.341, "largest_force_left_ev_angstrom": 0.105, "structure_from_learned_potential": {"lattice_angstrom": [[9.567, 5.524, 0.0], [-9.567, 5.524, 0.0], [0.0, 0.0, 45.707]], "sites_fractional": [["Ga", 0.0014, 0.4992, 0.6053], ["Ga", 0.1727, 0.8353, 0.6147], ["Ga", 0.0063, 0.0038, 0.6146], ["Ga", 0.1722, 0.336, 0.6165], ["Ga", 0.3407, 0.669, 0.6137], ["Ga", 0.3376, 0.1653, 0.6152], ["Ga", 0.5039, 0.5015, 0.6148], ["Ga", 0.6711, 0.8323, 0.6111], ["Ga", 0.5078, 0.004, 0.6142], ["Ga", 0.6687, 0.3347, 0.6134], ["Ga", 0.8392, 0.6714, 0.6138], ["Ga", 0.8349, 0.1674, 0.6135], ["N", 0.1709, 0.6674, 0.6002], ["N", 0.3374, 0.9992, 0.6], ["N", 0.172, 0.1693, 0.6006], ["N", 0.3374, 0.5013, 0.6002], ["N", 0.5038, 0.8362, 0.5993], ["N", 0.5011, 0.3338, 0.6005], ["N", 0.6711, 0.664, 0.5989], ["N", 0.8395, 0.0023, 0.5995], ["N", 0.6707, 0.1705, 0.599], ["N", 0.8363, 0.5032, 0.599], ["N", 0.0067, 0.8365, 0.6002], ["N", 0.0045, 0.3336, 0.5997], ["Ga", 0.1694, 0.6692, 0.5563], ["Ga", 0.3342, 0.0006, 0.5575], ["Ga", 0.1676, 0.1669, 0.5579], ["Ga", 0.3338, 0.4995, 0.5576], ["Ga", 0.5004, 0.8343, 0.5569], ["Ga", 0.4992, 0.3332, 0.5576], ["Ga", 0.6667, 0.6655, 0.5567], ["Ga", 0.8347, 0.0003, 0.557], ["Ga", 0.6668, 0.1668, 0.5569], ["Ga", 0.8315, 0.5004, 0.556], ["Ga", 0.001, 0.8342, 0.5574], ["Ga", 0.0008, 0.3309, 0.5564], ["N", 0.0, 0.5, 0.543], ["N", 0.1667, 0.8333, 0.543], ["N", 0.0, 0.0, 0.543], ["N", 0.1667, 0.3333, 0.543], ["N", 0.3333, 0.6667, 0.543], ["N", 0.3333, 0.1667, 0.543], ["N", 0.5, 0.5, 0.543], ["N", 0.6667, 0.8333, 0.543], ["N", 0.5, 0.0, 0.543], ["N", 0.6667, 0.3333, 0.543], ["N", 0.8333, 0.6667, 0.543], ["N", 0.8333, 0.1667, 0.543], ["Ga", 0.0, 0.5, 0.5002], ["Ga", 0.1667, 0.8333, 0.5002], ["Ga", 0.0, 0.0, 0.5002], ["Ga", 0.1667, 0.3333, 0.5002], ["Ga", 0.3333, 0.6667, 0.5002], ["Ga", 0.3333, 0.1667, 0.5002], ["Ga", 0.5, 0.5, 0.5002], ["Ga", 0.6667, 0.8333, 0.5002], ["Ga", 0.5, 0.0, 0.5002], ["Ga", 0.6667, 0.3333, 0.5002], ["Ga", 0.8333, 0.6667, 0.5002], ["Ga", 0.8333, 0.1667, 0.5002], ["N", 0.1667, 0.6667, 0.4862], ["N", 0.3333, 1.0, 0.4862], ["N", 0.1667, 0.1667, 0.4862], ["N", 0.3333, 0.5, 0.4862], ["N", 0.5, 0.8333, 0.4862], ["N", 0.5, 0.3333, 0.4862], ["N", 0.6667, 0.6667, 0.4862], ["N", 0.8333, 1.0, 0.4862], ["N", 0.6667, 0.1667, 0.4862], ["N", 0.8333, 0.5, 0.4862], ["N", 0.0, 0.8333, 0.4862], ["N", 1.0, 0.3333, 0.4862], ["Ga", 0.1667, 0.6667, 0.4434], ["Ga", 0.3333, 1.0, 0.4434], ["Ga", 0.1667, 0.1667, 0.4434], ["Ga", 0.3333, 0.5, 0.4434], ["Ga", 0.5, 0.8333, 0.4434], ["Ga", 0.5, 0.3333, 0.4434], ["Ga", 0.6667, 0.6667, 0.4434], ["Ga", 0.8333, 1.0, 0.4434], ["Ga", 0.6667, 0.1667, 0.4434], ["Ga", 0.8333, 0.5, 0.4434], ["Ga", 0.0, 0.8333, 0.4434], ["Ga", 1.0, 0.3333, 0.4434], ["N", 0.0, 0.5, 0.4294], ["N", 0.1667, 0.8333, 0.4294], ["N", 0.0, 0.0, 0.4294], ["N", 0.1667, 0.3333, 0.4294], ["N", 0.3333, 0.6667, 0.4294], ["N", 0.3333, 0.1667, 0.4294], ["N", 0.5, 0.5, 0.4294], ["N", 0.6667, 0.8333, 0.4294], ["N", 0.5, 0.0, 0.4294], ["N", 0.6667, 0.3333, 0.4294], ["N", 0.8333, 0.6667, 0.4294], ["N", 0.8333, 0.1667, 0.4294], ["Ga", 0.0, 0.5, 0.3866], ["Ga", 0.1667, 0.8333, 0.3866], ["Ga", 0.0, 0.0, 0.3866], ["Ga", 0.1667, 0.3333, 0.3866], ["Ga", 0.3333, 0.6667, 0.3866], ["Ga", 0.3333, 0.1667, 0.3866], ["Ga", 0.5, 0.5, 0.3866], ["Ga", 0.6667, 0.8333, 0.3866], ["Ga", 0.5, 0.0, 0.3866], ["Ga", 0.6667, 0.3333, 0.3866], ["Ga", 0.8333, 0.6667, 0.3866], ["Ga", 0.8333, 0.1667, 0.3866], ["N", 0.1667, 0.6667, 0.3726], ["N", 0.3333, 1.0, 0.3726], ["N", 0.1667, 0.1667, 0.3726], ["N", 0.3333, 0.5, 0.3726], ["N", 0.5, 0.8333, 0.3726], ["N", 0.5, 0.3333, 0.3726], ["N", 0.6667, 0.6667, 0.3726], ["N", 0.8333, 1.0, 0.3726], ["N", 0.6667, 0.1667, 0.3726], ["N", 0.8333, 0.5, 0.3726], ["N", 0.0, 0.8333, 0.3726], ["N", 1.0, 0.3333, 0.3726], ["H", 0.3333, 1.0, 0.3502], ["H", 0.1667, 0.1667, 0.3502], ["H", 0.3333, 0.5, 0.3502], ["H", 0.5, 0.8333, 0.3502], ["H", 0.6667, 0.6667, 0.3502], ["H", 0.6667, 0.1667, 0.3502], ["H", 0.8333, 0.5, 0.3502], ["H", 0.0, 0.8333, 0.3502], ["H", 1.0, 0.3333, 0.3502], ["Ga", 0.9966, 0.4966, 0.9972], ["Ga", 0.1603, 0.8365, 0.9983], ["Ga", 0.9907, 0.9956, 0.0008], ["Ga", 0.1642, 0.3315, 0.0009], ["Ga", 0.3304, 0.6693, 0.9991], ["Ga", 0.3261, 0.1652, 0.0035], ["Ga", 0.5021, 0.497, 0.9992], ["Ga", 0.6617, 0.8318, 0.9998], ["Ga", 0.4959, 0.0002, 0.9997], ["Ga", 0.6684, 0.3339, 0.0015], ["Ga", 0.8316, 0.6655, 0.0008], ["Ga", 0.8324, 0.1658, 0.0008], ["N", 0.1603, 0.6661, 0.0118], ["N", 0.3292, 0.9975, 0.0143], ["N", 0.1563, 0.1632, 0.0153], ["N", 0.3338, 0.5012, 0.0128], ["N", 0.4966, 0.8334, 0.0138], ["N", 0.4998, 0.3316, 0.0149], ["N", 0.6646, 0.6662, 0.0137], ["N", 0.8271, 0.998, 0.0146], ["N", 0.6647, 0.165, 0.0139], ["N", 0.8354, 0.5008, 0.014], ["N", 0.996, 0.8323, 0.0145], ["N", 0.9978, 0.3347, 0.0138], ["Ga", 0.1654, 0.6664, 0.0556], ["Ga", 0.3328, 0.9988, 0.0569], ["Ga", 0.1646, 0.1661, 0.0575], ["Ga", 0.334, 0.5006, 0.0561], ["Ga", 0.4997, 0.8333, 0.0566], ["Ga", 0.5005, 0.3338, 0.0572], ["Ga", 0.6664, 0.6667, 0.0566], ["Ga", 0.8326, 0.9996, 0.057], ["Ga", 0.6662, 0.166, 0.0568], ["Ga", 0.8346, 0.5004, 0.0568], ["Ga", 0.0001, 0.8333, 0.0569], ["Ga", 0.9998, 0.3342, 0.0567], ["N", 0.0, 0.5, 0.0708], ["N", 0.1667, 0.8333, 0.0708], ["N", 0.0, 0.0, 0.0708], ["N", 0.1667, 0.3333, 0.0708], ["N", 0.3333, 0.6667, 0.0708], ["N", 0.3333, 0.1667, 0.0708], ["N", 0.5, 0.5, 0.0708], ["N", 0.6667, 0.8333, 0.0708], ["N", 0.5, 0.0, 0.0708], ["N", 0.6667, 0.3333, 0.0708], ["N", 0.8333, 0.6667, 0.0708], ["N", 0.8333, 0.1667, 0.0708], ["Ga", 0.0, 0.5, 0.1136], ["Ga", 0.1667, 0.8333, 0.1136], ["Ga", 0.0, 0.0, 0.1136], ["Ga", 0.1667, 0.3333, 0.1136], ["Ga", 0.3333, 0.6667, 0.1136], ["Ga", 0.3333, 0.1667, 0.1136], ["Ga", 0.5, 0.5, 0.1136], ["Ga", 0.6667, 0.8333, 0.1136], ["Ga", 0.5, 0.0, 0.1136], ["Ga", 0.6667, 0.3333, 0.1136], ["Ga", 0.8333, 0.6667, 0.1136], ["Ga", 0.8333, 0.1667, 0.1136], ["N", 0.1667, 0.6667, 0.1276], ["N", 0.3333, 1.0, 0.1276], ["N", 0.1667, 0.1667, 0.1276], ["N", 0.3333, 0.5, 0.1276], ["N", 0.5, 0.8333, 0.1276], ["N", 0.5, 0.3333, 0.1276], ["N", 0.6667, 0.6667, 0.1276], ["N", 0.8333, 1.0, 0.1276], ["N", 0.6667, 0.1667, 0.1276], ["N", 0.8333, 0.5, 0.1276], ["N", 0.0, 0.8333, 0.1276], ["N", 1.0, 0.3333, 0.1276], ["Ga", 0.1667, 0.6667, 0.1705], ["Ga", 0.3333, 1.0, 0.1705], ["Ga", 0.1667, 0.1667, 0.1705], ["Ga", 0.3333, 0.5, 0.1705], ["Ga", 0.5, 0.8333, 0.1705], ["Ga", 0.5, 0.3333, 0.1705], ["Ga", 0.6667, 0.6667, 0.1705], ["Ga", 0.8333, 1.0, 0.1705], ["Ga", 0.6667, 0.1667, 0.1705], ["Ga", 0.8333, 0.5, 0.1705], ["Ga", 0.0, 0.8333, 0.1705], ["Ga", 1.0, 0.3333, 0.1705], ["N", 0.0, 0.5, 0.1845], ["N", 0.1667, 0.8333, 0.1845], ["N", 0.0, 0.0, 0.1845], ["N", 0.1667, 0.3333, 0.1845], ["N", 0.3333, 0.6667, 0.1845], ["N", 0.3333, 0.1667, 0.1845], ["N", 0.5, 0.5, 0.1845], ["N", 0.6667, 0.8333, 0.1845], ["N", 0.5, 0.0, 0.1845], ["N", 0.6667, 0.3333, 0.1845], ["N", 0.8333, 0.6667, 0.1845], ["N", 0.8333, 0.1667, 0.1845], ["Ga", 0.0, 0.5, 0.2273], ["Ga", 0.1667, 0.8333, 0.2273], ["Ga", 0.0, 0.0, 0.2273], ["Ga", 0.1667, 0.3333, 0.2273], ["Ga", 0.3333, 0.6667, 0.2273], ["Ga", 0.3333, 0.1667, 0.2273], ["Ga", 0.5, 0.5, 0.2273], ["Ga", 0.6667, 0.8333, 0.2273], ["Ga", 0.5, 0.0, 0.2273], ["Ga", 0.6667, 0.3333, 0.2273], ["Ga", 0.8333, 0.6667, 0.2273], ["Ga", 0.8333, 0.1667, 0.2273], ["N", 0.1667, 0.6667, 0.2413], ["N", 0.3333, 1.0, 0.2413], ["N", 0.1667, 0.1667, 0.2413], ["N", 0.3333, 0.5, 0.2413], ["N", 0.5, 0.8333, 0.2413], ["N", 0.5, 0.3333, 0.2413], ["N", 0.6667, 0.6667, 0.2413], ["N", 0.8333, 1.0, 0.2413], ["N", 0.6667, 0.1667, 0.2413], ["N", 0.8333, 0.5, 0.2413], ["N", 0.0, 0.8333, 0.2413], ["N", 1.0, 0.3333, 0.2413], ["H", 0.3333, 1.0, 0.2636], ["H", 0.1667, 0.1667, 0.2636], ["H", 0.3333, 0.5, 0.2636], ["H", 0.5, 0.8333, 0.2636], ["H", 0.6667, 0.6667, 0.2636], ["H", 0.6667, 0.1667, 0.2636], ["H", 0.8333, 0.5, 0.2636], ["H", 0.0, 0.8333, 0.2636], ["H", 1.0, 0.3333, 0.2636], ["Hf", 0.3458, 0.0059, 0.873], ["Ho", 0.8524, 0.5699, 0.8133], ["O", 0.6687, 0.8387, 0.959], ["Ho", 0.1832, 0.6322, 0.6889], ["O", 0.0402, 0.4445, 0.7157], ["O", 0.79, 0.6522, 0.9061], ["O", 0.5809, 0.5915, 0.7172], ["O", 0.9622, 0.9652, 0.9603], ["Ho", 0.2928, 0.7206, 0.8011], ["Ho", 0.7371, 0.3053, 0.8668], ["O", 0.3497, 0.6743, 0.654], ["O", 0.4067, 0.9085, 0.7732], ["O", 0.0842, 0.315, 0.8537], ["O", 0.5222, 0.5239, 0.6555], ["O", 0.0737, 0.1864, 0.9075], ["O", 0.2523, 0.2085, 0.8037], ["Hf", 0.8128, 0.8173, 0.9347], ["O", 0.8277, 0.1646, 0.6529], ["O", 0.882, 0.7378, 0.752], ["O", 0.5202, 0.1576, 0.8559], ["Hf", 0.0004, 0.3078, 0.9334], ["O", 0.6844, 0.4569, 0.8445], ["O", 0.3985, 0.6479, 0.7693], ["Ho", 0.1996, 0.1954, 0.683], ["Ho", 0.35, 0.5139, 0.9374], ["O", 0.9753, 0.7616, 0.8403], ["O", 0.9302, 0.0087, 0.8325], ["O", 0.6905, 0.6448, 0.8042], ["O", 0.0782, 0.9741, 0.7713], ["O", 0.6841, 0.3488, 0.961], ["Ho", 0.5277, 0.0527, 0.8142], ["O", 0.3352, 0.145, 0.6555], ["Ho", 0.4989, 0.833, 0.7404], ["O", 0.5106, 0.1308, 0.7083], ["Ho", 0.4887, 0.3666, 0.813], ["Hf", 0.3639, 0.0013, 0.6812], ["O", 0.6608, 0.3799, 0.9051], ["O", 0.4694, 0.9113, 0.8913], ["O", 0.295, 0.9323, 0.83], ["O", 0.8785, 0.8651, 0.7051], ["O", 0.3286, 0.3087, 0.7209], ["Hf", 0.9055, 0.9366, 0.7475], ["O", 0.9175, 0.1042, 0.7732], ["O", 0.7019, 0.832, 0.7628], ["O", 0.8299, 0.659, 0.9596], ["O", 0.8334, 0.2157, 0.9013], ["Ho", 0.8976, 0.0691, 0.8768], ["O", 0.8439, 0.1655, 0.96], ["Hf", 0.9815, 0.7413, 0.8827], ["O", 0.1789, 0.3587, 0.7601], ["Ho", 0.5862, 0.5324, 0.88], ["O", 0.9137, 0.35, 0.7712], ["O", 0.4812, 0.4327, 0.7672], ["O", 0.5049, 0.4803, 0.9591], ["O", 0.9494, 0.5396, 0.893], ["Ho", 0.6684, 0.0214, 0.9329], ["O", 0.0096, 0.9987, 0.6556], ["O", 0.7479, 0.9168, 0.9059], ["Ho", 0.8107, 0.9915, 0.6793], ["Ho", 0.3085, 0.8411, 0.934], ["Ho", 0.7064, 0.2205, 0.6837], ["O", 0.9706, 0.4673, 0.9542], ["O", 0.0506, 0.1272, 0.7251], ["Ho", 0.9431, 0.2459, 0.8107], ["O", 0.3774, 0.3529, 0.9071], ["O", 0.6064, 0.8596, 0.7004], ["O", 0.809, 0.1404, 0.7144], ["O", 0.3032, 0.1752, 0.9647], ["O", 0.8617, 0.6784, 0.6542], ["O", 0.4601, 0.6304, 0.899], ["O", 0.6879, 0.3624, 0.6527], ["O", 0.3513, 0.0675, 0.9147], ["O", 0.0277, 0.691, 0.7065], ["Hf", 0.5091, 0.6813, 0.6778], ["O", 0.1734, 0.3359, 0.6557], ["Hf", 0.473, 0.7577, 0.8675], ["O", 0.1849, 0.9858, 0.7022], ["O", 0.1559, 0.3404, 0.9604], ["Hf", 0.2407, 0.2882, 0.8743], ["Hf", 0.8195, 0.5018, 0.9338], ["O", 0.106, 0.6874, 0.7759], ["Ho", 0.9321, 0.5375, 0.7436], ["O", 0.2699, 0.6378, 0.8496], ["Hf", 0.0137, 0.8325, 0.6808], ["Ho", 0.6906, 0.5199, 0.6814], ["Ho", 0.1507, 0.049, 0.9331], ["Hf", 0.362, 0.4888, 0.7408], ["O", 0.1797, 0.8257, 0.6556], ["O", 0.7524, 0.1356, 0.8349], ["O", 0.3379, 0.1125, 0.754], ["Ho", 0.5532, 0.2781, 0.7468], ["O", 0.3533, 0.6125, 0.7097], ["O", 0.6414, 0.7411, 0.8571], ["O", 0.2219, 0.1028, 0.8646], ["O", 0.5614, 0.2349, 0.7929], ["O", 0.518, 0.026, 0.6541], ["Ho", 0.2128, 0.8871, 0.7476], ["Hf", 0.6797, 0.6259, 0.7605], ["Ho", 0.7162, 0.8474, 0.8159], ["O", 0.4008, 0.4222, 0.8501], ["O", 0.3235, 0.8384, 0.7111], ["Ho", 0.4849, 0.2772, 0.9379], ["O", 0.1559, 0.8594, 0.9581], ["O", 0.4943, 0.0006, 0.9589], ["Ho", 0.1214, 0.9934, 0.8213], ["O", 0.6689, 0.816, 0.6505], ["O", 0.513, 0.8416, 0.8242], ["O", 0.155, 0.4595, 0.9061], ["O", 0.1822, 0.8097, 0.8902], ["O", 0.9812, 0.9038, 0.9023], ["Hf", 0.0924, 0.4979, 0.8682], ["O", 0.3275, 0.68, 0.9586], ["Hf", 0.2106, 0.1842, 0.7601], ["O", 0.735, 0.4026, 0.7137], ["O", 0.7446, 0.4844, 0.7705], ["O", 0.9393, 0.4413, 0.8367], ["Hf", 0.9732, 0.2652, 0.7396]]}, "structure_after_r2scan": {"lattice_angstrom": [[9.567, 5.524, 0.0], [-9.567, 5.524, 0.0], [0.0, 0.0, 45.707]], "sites_fractional": [["Ga", 0.0011, 0.4989, 0.6059], ["Ga", 0.1718, 0.8348, 0.6151], ["Ga", 0.0054, 0.0039, 0.6152], ["Ga", 0.1722, 0.3357, 0.6171], ["Ga", 0.3399, 0.6687, 0.6145], ["Ga", 0.3363, 0.1651, 0.6158], ["Ga", 0.5036, 0.5017, 0.6155], ["Ga", 0.6701, 0.8322, 0.6118], ["Ga", 0.507, 0.0042, 0.6148], ["Ga", 0.6683, 0.3349, 0.6142], ["Ga", 0.8388, 0.6708, 0.6142], ["Ga", 0.834, 0.1675, 0.6143], ["N", 0.1708, 0.6675, 0.6005], ["N", 0.3368, 0.9994, 0.6004], ["N", 0.1713, 0.169, 0.6009], ["N", 0.3374, 0.5016, 0.6007], ["N", 0.5031, 0.8361, 0.5998], ["N", 0.5005, 0.3338, 0.6009], ["N", 0.6709, 0.6644, 0.5993], ["N", 0.8384, 0.0021, 0.6], ["N", 0.67, 0.1707, 0.5994], ["N", 0.8359, 0.503, 0.5993], ["N", 0.0061, 0.8365, 0.6006], ["N", 0.0042, 0.3331, 0.6001], ["Ga", 0.1695, 0.6692, 0.5566], ["Ga", 0.3342, 0.0007, 0.5578], ["Ga", 0.1676, 0.167, 0.5581], ["Ga", 0.3339, 0.4997, 0.558], ["Ga", 0.5004, 0.8344, 0.5573], ["Ga", 0.4991, 0.3332, 0.5579], ["Ga", 0.6666, 0.6656, 0.5571], ["Ga", 0.8346, 0.0003, 0.5574], ["Ga", 0.6666, 0.1669, 0.5573], ["Ga", 0.8314, 0.5003, 0.5563], ["Ga", 0.0009, 0.8344, 0.5577], ["Ga", 0.0009, 0.3308, 0.5567], ["N", 0.0, 0.5, 0.543], ["N", 0.1667, 0.8333, 0.543], ["N", 0.0, 0.0, 0.543], ["N", 0.1667, 0.3333, 0.543], ["N", 0.3333, 0.6667, 0.543], ["N", 0.3333, 0.1667, 0.543], ["N", 0.5, 0.5, 0.543], ["N", 0.6667, 0.8333, 0.543], ["N", 0.5, 0.0, 0.543], ["N", 0.6667, 0.3333, 0.543], ["N", 0.8333, 0.6667, 0.543], ["N", 0.8333, 0.1667, 0.543], ["Ga", 0.0, 0.5, 0.5002], ["Ga", 0.1667, 0.8333, 0.5002], ["Ga", 0.0, 0.0, 0.5002], ["Ga", 0.1667, 0.3333, 0.5002], ["Ga", 0.3333, 0.6667, 0.5002], ["Ga", 0.3333, 0.1667, 0.5002], ["Ga", 0.5, 0.5, 0.5002], ["Ga", 0.6667, 0.8333, 0.5002], ["Ga", 0.5, 0.0, 0.5002], ["Ga", 0.6667, 0.3333, 0.5002], ["Ga", 0.8333, 0.6667, 0.5002], ["Ga", 0.8333, 0.1667, 0.5002], ["N", 0.1667, 0.6667, 0.4862], ["N", 0.3333, 1.0, 0.4862], ["N", 0.1667, 0.1667, 0.4862], ["N", 0.3333, 0.5, 0.4862], ["N", 0.5, 0.8333, 0.4862], ["N", 0.5, 0.3333, 0.4862], ["N", 0.6667, 0.6667, 0.4862], ["N", 0.8333, 1.0, 0.4862], ["N", 0.6667, 0.1667, 0.4862], ["N", 0.8333, 0.5, 0.4862], ["N", 0.0, 0.8333, 0.4862], ["N", 1.0, 0.3333, 0.4862], ["Ga", 0.1667, 0.6667, 0.4434], ["Ga", 0.3333, 1.0, 0.4434], ["Ga", 0.1667, 0.1667, 0.4434], ["Ga", 0.3333, 0.5, 0.4434], ["Ga", 0.5, 0.8333, 0.4434], ["Ga", 0.5, 0.3333, 0.4434], ["Ga", 0.6667, 0.6667, 0.4434], ["Ga", 0.8333, 1.0, 0.4434], ["Ga", 0.6667, 0.1667, 0.4434], ["Ga", 0.8333, 0.5, 0.4434], ["Ga", 0.0, 0.8333, 0.4434], ["Ga", 1.0, 0.3333, 0.4434], ["N", 0.0, 0.5, 0.4294], ["N", 0.1667, 0.8333, 0.4294], ["N", 0.0, 0.0, 0.4294], ["N", 0.1667, 0.3333, 0.4294], ["N", 0.3333, 0.6667, 0.4294], ["N", 0.3333, 0.1667, 0.4294], ["N", 0.5, 0.5, 0.4294], ["N", 0.6667, 0.8333, 0.4294], ["N", 0.5, 0.0, 0.4294], ["N", 0.6667, 0.3333, 0.4294], ["N", 0.8333, 0.6667, 0.4294], ["N", 0.8333, 0.1667, 0.4294], ["Ga", 0.0, 0.5, 0.3866], ["Ga", 0.1667, 0.8333, 0.3866], ["Ga", 0.0, 0.0, 0.3866], ["Ga", 0.1667, 0.3333, 0.3866], ["Ga", 0.3333, 0.6667, 0.3866], ["Ga", 0.3333, 0.1667, 0.3866], ["Ga", 0.5, 0.5, 0.3866], ["Ga", 0.6667, 0.8333, 0.3866], ["Ga", 0.5, 0.0, 0.3866], ["Ga", 0.6667, 0.3333, 0.3866], ["Ga", 0.8333, 0.6667, 0.3866], ["Ga", 0.8333, 0.1667, 0.3866], ["N", 0.1667, 0.6667, 0.3726], ["N", 0.3333, 1.0, 0.3726], ["N", 0.1667, 0.1667, 0.3726], ["N", 0.3333, 0.5, 0.3726], ["N", 0.5, 0.8333, 0.3726], ["N", 0.5, 0.3333, 0.3726], ["N", 0.6667, 0.6667, 0.3726], ["N", 0.8333, 1.0, 0.3726], ["N", 0.6667, 0.1667, 0.3726], ["N", 0.8333, 0.5, 0.3726], ["N", 0.0, 0.8333, 0.3726], ["N", 1.0, 0.3333, 0.3726], ["H", 0.3333, 1.0, 0.3502], ["H", 0.1667, 0.1667, 0.3502], ["H", 0.3333, 0.5, 0.3502], ["H", 0.5, 0.8333, 0.3502], ["H", 0.6667, 0.6667, 0.3502], ["H", 0.6667, 0.1667, 0.3502], ["H", 0.8333, 0.5, 0.3502], ["H", 0.0, 0.8333, 0.3502], ["H", 1.0, 0.3333, 0.3502], ["Ga", 0.9944, 0.495, 0.9968], ["Ga", 0.1605, 0.8357, 0.9982], ["Ga", 0.99, 0.9942, 0.0004], ["Ga", 0.1633, 0.3313, 0.0007], ["Ga", 0.3293, 0.6683, 0.9987], ["Ga", 0.3246, 0.1644, 0.0026], ["Ga", 0.5001, 0.4967, 0.9989], ["Ga", 0.661, 0.8314, 0.9998], ["Ga", 0.4952, 0.999, 0.9994], ["Ga", 0.6659, 0.3327, 0.001], ["Ga", 0.8309, 0.6644, 0.0005], ["Ga", 0.8316, 0.1647, 0.0006], ["N", 0.1592, 0.6648, 0.0118], ["N", 0.3291, 0.9978, 0.0141], ["N", 0.1553, 0.1625, 0.015], ["N", 0.3326, 0.5007, 0.0129], ["N", 0.4956, 0.8325, 0.0138], ["N", 0.4978, 0.3308, 0.0145], ["N", 0.6641, 0.6654, 0.0135], ["N", 0.8271, 0.9973, 0.0146], ["N", 0.6641, 0.1646, 0.0136], ["N", 0.8337, 0.4993, 0.0138], ["N", 0.9956, 0.8313, 0.0143], ["N", 0.9967, 0.3339, 0.0137], ["Ga", 0.1651, 0.6662, 0.0555], ["Ga", 0.3329, 0.9991, 0.0567], ["Ga", 0.1645, 0.1661, 0.0572], ["Ga", 0.3338, 0.5007, 0.0561], ["Ga", 0.4994, 0.8332, 0.0564], ["Ga", 0.5001, 0.3336, 0.057], ["Ga", 0.6663, 0.6665, 0.0564], ["Ga", 0.8327, 0.9996, 0.0569], ["Ga", 0.666, 0.166, 0.0566], ["Ga", 0.8344, 0.5003, 0.0565], ["Ga", 1.0, 0.8332, 0.0567], ["Ga", 0.9996, 0.3341, 0.0565], ["N", 0.0, 0.5, 0.0708], ["N", 0.1667, 0.8333, 0.0708], ["N", 0.0, 0.0, 0.0708], ["N", 0.1667, 0.3333, 0.0708], ["N", 0.3333, 0.6667, 0.0708], ["N", 0.3333, 0.1667, 0.0708], ["N", 0.5, 0.5, 0.0708], ["N", 0.6667, 0.8333, 0.0708], ["N", 0.5, 0.0, 0.0708], ["N", 0.6667, 0.3333, 0.0708], ["N", 0.8333, 0.6667, 0.0708], ["N", 0.8333, 0.1667, 0.0708], ["Ga", 0.0, 0.5, 0.1136], ["Ga", 0.1667, 0.8333, 0.1136], ["Ga", 0.0, 0.0, 0.1136], ["Ga", 0.1667, 0.3333, 0.1136], ["Ga", 0.3333, 0.6667, 0.1136], ["Ga", 0.3333, 0.1667, 0.1136], ["Ga", 0.5, 0.5, 0.1136], ["Ga", 0.6667, 0.8333, 0.1136], ["Ga", 0.5, 0.0, 0.1136], ["Ga", 0.6667, 0.3333, 0.1136], ["Ga", 0.8333, 0.6667, 0.1136], ["Ga", 0.8333, 0.1667, 0.1136], ["N", 0.1667, 0.6667, 0.1276], ["N", 0.3333, 1.0, 0.1276], ["N", 0.1667, 0.1667, 0.1276], ["N", 0.3333, 0.5, 0.1276], ["N", 0.5, 0.8333, 0.1276], ["N", 0.5, 0.3333, 0.1276], ["N", 0.6667, 0.6667, 0.1276], ["N", 0.8333, 1.0, 0.1276], ["N", 0.6667, 0.1667, 0.1276], ["N", 0.8333, 0.5, 0.1276], ["N", 0.0, 0.8333, 0.1276], ["N", 1.0, 0.3333, 0.1276], ["Ga", 0.1667, 0.6667, 0.1705], ["Ga", 0.3333, 1.0, 0.1705], ["Ga", 0.1667, 0.1667, 0.1705], ["Ga", 0.3333, 0.5, 0.1705], ["Ga", 0.5, 0.8333, 0.1705], ["Ga", 0.5, 0.3333, 0.1705], ["Ga", 0.6667, 0.6667, 0.1705], ["Ga", 0.8333, 1.0, 0.1705], ["Ga", 0.6667, 0.1667, 0.1705], ["Ga", 0.8333, 0.5, 0.1705], ["Ga", 0.0, 0.8333, 0.1705], ["Ga", 1.0, 0.3333, 0.1705], ["N", 0.0, 0.5, 0.1845], ["N", 0.1667, 0.8333, 0.1845], ["N", 0.0, 0.0, 0.1845], ["N", 0.1667, 0.3333, 0.1845], ["N", 0.3333, 0.6667, 0.1845], ["N", 0.3333, 0.1667, 0.1845], ["N", 0.5, 0.5, 0.1845], ["N", 0.6667, 0.8333, 0.1845], ["N", 0.5, 0.0, 0.1845], ["N", 0.6667, 0.3333, 0.1845], ["N", 0.8333, 0.6667, 0.1845], ["N", 0.8333, 0.1667, 0.1845], ["Ga", 0.0, 0.5, 0.2273], ["Ga", 0.1667, 0.8333, 0.2273], ["Ga", 0.0, 0.0, 0.2273], ["Ga", 0.1667, 0.3333, 0.2273], ["Ga", 0.3333, 0.6667, 0.2273], ["Ga", 0.3333, 0.1667, 0.2273], ["Ga", 0.5, 0.5, 0.2273], ["Ga", 0.6667, 0.8333, 0.2273], ["Ga", 0.5, 0.0, 0.2273], ["Ga", 0.6667, 0.3333, 0.2273], ["Ga", 0.8333, 0.6667, 0.2273], ["Ga", 0.8333, 0.1667, 0.2273], ["N", 0.1667, 0.6667, 0.2413], ["N", 0.3333, 1.0, 0.2413], ["N", 0.1667, 0.1667, 0.2413], ["N", 0.3333, 0.5, 0.2413], ["N", 0.5, 0.8333, 0.2413], ["N", 0.5, 0.3333, 0.2413], ["N", 0.6667, 0.6667, 0.2413], ["N", 0.8333, 1.0, 0.2413], ["N", 0.6667, 0.1667, 0.2413], ["N", 0.8333, 0.5, 0.2413], ["N", 0.0, 0.8333, 0.2413], ["N", 1.0, 0.3333, 0.2413], ["H", 0.3333, 1.0, 0.2636], ["H", 0.1667, 0.1667, 0.2636], ["H", 0.3333, 0.5, 0.2636], ["H", 0.5, 0.8333, 0.2636], ["H", 0.6667, 0.6667, 0.2636], ["H", 0.6667, 0.1667, 0.2636], ["H", 0.8333, 0.5, 0.2636], ["H", 0.0, 0.8333, 0.2636], ["H", 1.0, 0.3333, 0.2636], ["Hf", 0.341, 0.0057, 0.8725], ["Ho", 0.8521, 0.5703, 0.8128], ["O", 0.6678, 0.8404, 0.9593], ["Ho", 0.1814, 0.6336, 0.69], ["O", 0.0362, 0.4455, 0.7161], ["O", 0.7822, 0.6479, 0.906], ["O", 0.5746, 0.5855, 0.718], ["O", 0.9614, 0.9607, 0.96], ["Ho", 0.2815, 0.7167, 0.8013], ["Ho", 0.7283, 0.2996, 0.8651], ["O", 0.3462, 0.6729, 0.655], ["O", 0.3903, 0.8991, 0.7734], ["O", 0.0769, 0.3078, 0.8539], ["O", 0.5221, 0.5239, 0.6561], ["O", 0.0744, 0.1838, 0.9085], ["O", 0.2471, 0.1986, 0.8043], ["Hf", 0.8075, 0.814, 0.9346], ["O", 0.823, 0.1638, 0.6535], ["O", 0.8734, 0.7336, 0.7507], ["O", 0.5097, 0.1601, 0.8534], ["Hf", 0.9981, 0.3046, 0.933], ["O", 0.6794, 0.4534, 0.8435], ["O", 0.3869, 0.6434, 0.7699], ["Ho", 0.1962, 0.1923, 0.6841], ["Ho", 0.3448, 0.5129, 0.9363], ["O", 0.9751, 0.7581, 0.8408], ["O", 0.9243, 0.0048, 0.8333], ["O", 0.7103, 0.6621, 0.8046], ["O", 0.0672, 0.9667, 0.7718], ["O", 0.6759, 0.3474, 0.9606], ["Ho", 0.5163, 0.0464, 0.8128], ["O", 0.3301, 0.1434, 0.656], ["Ho", 0.4863, 0.8256, 0.7407], ["O", 0.5056, 0.1306, 0.7085], ["Ho", 0.4809, 0.3483, 0.8132], ["Hf", 0.3601, 0.9999, 0.6816], ["O", 0.6563, 0.3747, 0.9041], ["O", 0.4634, 0.9099, 0.8906], ["O", 0.2869, 0.9255, 0.8303], ["O", 0.873, 0.8618, 0.7047], ["O", 0.3294, 0.3044, 0.7221], ["Hf", 0.8964, 0.932, 0.7472], ["O", 0.9165, 0.103, 0.7736], ["O", 0.6935, 0.8305, 0.7632], ["O", 0.8283, 0.6564, 0.9594], ["O", 0.8319, 0.2107, 0.9007], ["Ho", 0.9009, 0.0607, 0.8781], ["O", 0.8418, 0.1623, 0.9599], ["Hf", 0.9761, 0.7381, 0.8829], ["O", 0.1737, 0.3536, 0.7598], ["Ho", 0.5816, 0.5319, 0.8783], ["O", 0.9105, 0.3487, 0.7715], ["O", 0.4758, 0.4339, 0.7696], ["O", 0.498, 0.4802, 0.9589], ["O", 0.9459, 0.5381, 0.893], ["Ho", 0.6684, 0.0228, 0.9324], ["O", 0.0067, 0.9984, 0.6562], ["O", 0.7421, 0.9138, 0.9062], ["Ho", 0.8066, 0.9908, 0.6798], ["Ho", 0.311, 0.8416, 0.9335], ["Ho", 0.7013, 0.219, 0.6844], ["O", 0.9638, 0.4633, 0.9543], ["O", 0.0447, 0.1234, 0.7249], ["Ho", 0.9326, 0.2398, 0.8107], ["O", 0.3757, 0.3558, 0.9062], ["O", 0.6039, 0.858, 0.7016], ["O", 0.8053, 0.1396, 0.7144], ["O", 0.2984, 0.1736, 0.9639], ["O", 0.8603, 0.6757, 0.6547], ["O", 0.4543, 0.6287, 0.8982], ["O", 0.6856, 0.3627, 0.6535], ["O", 0.3536, 0.0708, 0.9144], ["O", 0.0294, 0.6952, 0.7083], ["Hf", 0.5068, 0.6804, 0.6787], ["O", 0.1727, 0.3326, 0.6563], ["Hf", 0.4663, 0.7557, 0.8666], ["O", 0.181, 0.9846, 0.7025], ["O", 0.1536, 0.3443, 0.9605], ["Hf", 0.2373, 0.2849, 0.8737], ["Hf", 0.8136, 0.4975, 0.933], ["O", 0.0901, 0.6826, 0.7777], ["Ho", 0.9231, 0.5334, 0.7438], ["O", 0.2603, 0.6337, 0.8499], ["Hf", 0.0107, 0.8316, 0.6812], ["Ho", 0.6898, 0.5204, 0.6818], ["Ho", 0.1489, 0.0394, 0.9325], ["Hf", 0.3581, 0.486, 0.7417], ["O", 0.1764, 0.8229, 0.6561], ["O", 0.7375, 0.1311, 0.8325], ["O", 0.3264, 0.104, 0.7539], ["Ho", 0.5374, 0.2793, 0.7451], ["O", 0.3506, 0.6138, 0.7109], ["O", 0.6346, 0.7385, 0.8563], ["O", 0.2119, 0.0963, 0.8647], ["O", 0.5497, 0.2241, 0.79], ["O", 0.5148, 0.0256, 0.6547], ["Ho", 0.2002, 0.8794, 0.7474], ["Hf", 0.6751, 0.6248, 0.7619], ["Ho", 0.7116, 0.8512, 0.8158], ["O", 0.3971, 0.4154, 0.8495], ["O", 0.3193, 0.8373, 0.7118], ["Ho", 0.4792, 0.2803, 0.9367], ["O", 0.1608, 0.8613, 0.9581], ["O", 0.4933, 0.9964, 0.9588], ["Ho", 0.1108, 0.984, 0.8211], ["O", 0.6659, 0.8161, 0.6513], ["O", 0.5044, 0.8383, 0.8239], ["O", 0.15, 0.4578, 0.9061], ["O", 0.1759, 0.8155, 0.8921], ["O", 0.9721, 0.9018, 0.902], ["Hf", 0.0838, 0.4899, 0.8678], ["O", 0.3258, 0.6788, 0.9583], ["Hf", 0.2009, 0.1767, 0.7608], ["O", 0.7296, 0.4005, 0.7139], ["O", 0.7374, 0.4818, 0.7712], ["O", 0.9299, 0.4334, 0.8368], ["Hf", 0.9694, 0.2649, 0.7396]]}, "definitions": "The barrier for holes is the channel's valence edge less the insulator's, and that for electrons is the insulator's conduction edge less the channel's. By our own rule, the glass's valence edge passes over one filled level for every 20 anions, which in oxides usually puts it 0.2 to 0.7 eV under the highest, and with nitrogen can put it further. Its conduction edge passes over up to as many empty levels that are spread over fewer than ten atoms.", "run_times": ["r²SCAN and HSE06 on the channel's crystal in our DFT code (4 atoms): 11 s on 16 vCPUs (Intel Xeon).", "melt, quench and vibrations of the glass with PET-MAD, 6 runs (100 atoms): 1,640 to 2,567 s each on 4 vCPUs (AMD EPYC).", "r²SCAN relaxation of the glass in our DFT code, 6 runs (100 atoms): 196 to 1,130 s each on 16 vCPUs (Intel Xeon).", "levels of the glass in our DFT code, once with HSE06 and twice with dielectric-dependent PBE0, 6 runs (100 atoms): 489 to 712 s each on 16 vCPUs (AMD EPYC, Intel Xeon).", "melt and quench of the insulator on the channel with PET-MAD, 10 runs (285 atoms): 786 to 1,831 s each on 16 vCPUs (AMD EPYC, Intel Xeon).", "r²SCAN relaxation of the stack in our DFT code, 10 runs (375 atoms): 547 to 1,899 s each on 16 vCPUs (AMD EPYC, Intel Xeon)."]}